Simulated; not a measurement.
{"formula": "ScCrO4", "space_group": "Fddd", "property": "phonon spectrum", "method": {"name": "harmonic phonons by finite displacements in r²SCAN+U", "program": "The DFT code for the forces and phonopy 4.13 for the interpolation, with our own scripts for the force constants and sums", "known_error": "In our tests on crystals that r²SCAN makes magnetic metals, the highest optical frequency at Γ, without any longitudinal shift, was typically 4% from the measured one and at worst 19% (12 crystals), but it gave a stable ferromagnet (hcp Co) a large imaginary mode in two programs."}, "notes": ["The force constants are from frozen waves at 5 distinct wavevectors, on a superlattice that is at least 11 Å across.", "The electrons are smeared by 0.15 eV, which weakens any anomaly that comes from the Fermi surface.", "The sums over the modes are given whether or not the crystal survives to each temperature, and leave out anharmonicity, thermal expansion, the electrons' part and the spins' part.", "The k-points can move a metal's low modes far: in our tests a denser mesh raised one by half in one metal, and made a large imaginary one real in another.", "The spectrum is that of this magnetic state, and weak moments that the real metal lacks could hide an instability.", "An instability that the Fermi surface causes between the calculated wavevectors could be missed, as could a weak one to a uniform strain.", "The Debye temperature is that of a Debye spectrum with the same mean frequency, and can lie far from the usual one, which rests on the sound waves.", "Wavevectors q are in the reciprocal axes of the conventional cell.", "The remaining notes are on the crystal's structure and ground state.", "r²SCAN+U can choose the wrong magnetic order, or give one to a crystal that really has none."], "caution": "Some of these results are doubtful; see the notes after them.", "structure": {"origin_choice": 2, "cell": {"a": 6.06, "b": 9.545, "c": 9.612}, "sites": [["Sc", "8a", 0.125, 0.125, 0.125], ["Cr", "8b", 0.125, 0.125, 0.625], ["O", "32h", 0.0556, 0.2753, 0.9652]], "relaxed_in": "r²SCAN+U (U = 1 eV on Cr)", "starting_structure": "a calculated one from the Alexandria database"}, "values": {"has_imaginary_modes": false, "highest_frequency_cm-1": 957, "optical_frequencies_at_gamma_cm-1": [96, 106, 140, 143, 158, 171, 174, 193, 214, 215, 240, 266, 275, 282, 297, 298, 299, 312, 335, 359, 395, 405, 412, 413, 443, 757, 780, 805, 806, 831, 832, 891, 912], "frequencies_at_zone_boundary_cm-1": {"q = (0, 0, 1)": [69, 69, 153, 153, 178, 178, 194, 194, 196, 196, 209, 209, 221, 221, 236, 236, 268, 268, 284, 284, 352, 352, 356, 356, 412, 412, 431, 431, 769, 769, 790, 790, 870, 870, 894, 894], "q = (0, 1, 0)": [69, 69, 142, 142, 156, 156, 177, 177, 197, 197, 209, 209, 224, 224, 243, 243, 253, 253, 295, 295, 340, 340, 345, 345, 433, 433, 434, 434, 763, 763, 768, 768, 825, 825, 937, 937], "q = (1, 0, 0)": [93, 93, 133, 133, 149, 149, 206, 206, 206, 206, 221, 221, 226, 226, 254, 254, 275, 275, 291, 291, 313, 313, 389, 389, 391, 391, 408, 408, 769, 769, 780, 780, 886, 886, 896, 896], "q = (1/2, 1/2, 1/2)": [102, 112, 129, 130, 137, 146, 175, 199, 206, 222, 226, 240, 249, 252, 258, 268, 274, 283, 287, 302, 322, 348, 350, 356, 385, 385, 427, 433, 749, 768, 772, 800, 816, 869, 884, 957]}, "dispersion_cm-1": {"(ζ, 0, 0)": {"ζ = 0": [0, 0, 0, 96, 106, 140, 143, 158, 171, 174, 193, 214, 215, 240, 266, 275, 282, 297, 298, 299, 312, 335, 359, 395, 405, 412, 413, 443, 757, 780, 805, 806, 831, 832, 891, 912], "ζ = 1/2*": [83, 85, 127, 128, 135, 135, 144, 164, 217, 230, 233, 241, 264, 271, 272, 280, 287, 290, 298, 307, 320, 341, 342, 356, 361, 368, 418, 433, 758, 761, 775, 809, 839, 851, 885, 949], "ζ = 1": [93, 93, 133, 133, 149, 149, 206, 206, 206, 206, 221, 221, 226, 226, 254, 254, 275, 275, 291, 291, 313, 313, 389, 389, 391, 391, 408, 408, 769, 769, 780, 780, 886, 886, 896, 896]}, "(0, ζ, 0)": {"ζ = 0": [0, 0, 0, 96, 106, 140, 143, 158, 171, 174, 193, 214, 215, 240, 266, 275, 282, 297, 298, 299, 312, 335, 359, 395, 405, 412, 413, 443, 757, 780, 805, 806, 831, 832, 891, 912], "ζ = 1/2*": [35, 51, 113, 119, 124, 147, 161, 168, 181, 187, 190, 200, 218, 243, 247, 277, 279, 285, 285, 308, 310, 314, 368, 388, 398, 422, 426, 445, 759, 778, 782, 794, 811, 832, 913, 932], "ζ = 1": [69, 69, 142, 142, 156, 156, 177, 177, 197, 197, 209, 209, 224, 224, 243, 243, 253, 253, 295, 295, 340, 340, 345, 345, 433, 433, 434, 434, 763, 763, 768, 768, 825, 825, 937, 937]}, "(0, 0, ζ)": {"ζ = 0": [0, 0, 0, 96, 106, 140, 143, 158, 171, 174, 193, 214, 215, 240, 266, 275, 282, 297, 298, 299, 312, 335, 359, 395, 405, 412, 413, 443, 757, 780, 805, 806, 831, 832, 891, 912], "ζ = 1/2*": [28, 54, 112, 124, 140, 155, 167, 175, 176, 191, 202, 207, 226, 237, 238, 264, 275, 281, 301, 308, 317, 328, 381, 383, 384, 422, 428, 432, 761, 785, 790, 796, 844, 858, 888, 908], "ζ = 1": [69, 69, 153, 153, 178, 178, 194, 194, 196, 196, 209, 209, 221, 221, 236, 236, 268, 268, 284, 284, 352, 352, 356, 356, 412, 412, 431, 431, 769, 769, 790, 790, 870, 870, 894, 894]}}, "density_of_states": {"bin_width_cm-1": 50, "percent_of_modes": [0, 3, 10, 11, 14, 15, 7, 8, 8, 0, 0, 0, 0, 0, 0, 10, 4, 4, 3, 1]}, "mean_frequency_cm-1": 381, "mean_frequency_by_element_cm-1": {"Sc": 227, "Cr": 395, "O": 417}, "debye_temperature_of_the_mean_frequency_K": 732, "widest_gap_cm-1": 301, "branch_groups": [{"branches": 28, "range_cm-1": [0, 445], "kinetic_energy_percent": {"O": 63, "Sc": 21, "Cr": 16}}, {"branches": 8, "range_cm-1": [746, 957], "kinetic_energy_percent": {"O": 80, "Cr": 20}}], "zero_point_energy_meV_per_atom": 70.9, "vibrational_free_energy_meV_per_atom": {"50 K": 71, "100 K": 70, "200 K": 61, "298 K": 45, "600 K": -39, "1000 K": -206}, "vibrational_entropy_J_per_K_mol_atoms": {"50 K": 0.9, "100 K": 4.2, "200 K": 12.3, "298 K": 19.0, "600 K": 33.7, "1000 K": 45.7}, "isochoric_heat_capacity_J_per_K_mol_atoms": {"50 K": 2.3, "100 K": 8.0, "200 K": 15.1, "298 K": 18.6, "600 K": 22.8, "1000 K": 24.1}, "isochoric_specific_heat_at_298_K_J_per_g_K": 0.695, "mean_on_site_force_constant_N_per_m": {"Sc": 161, "Cr": 717, "O": 229}, "rms_displacement_along_one_axis_at_298_K_Å": null, "rms_displacement_along_one_axis_at_0_K_Å": null, "rms_displacement_by_axis_at_298_K_Å": null}, "ground_state": {"method": "r²SCAN+U", "program": "dft", "energy_above_hull_meV_per_atom": 60, "magnetic_order": "ferromagnetic", "kind_of_order_is_decided_in_this_method": false}, "notes_on_the_results": {"notes": ["No mode is imaginary at the wavevectors that were calculated. Between them the interpolation dips to 5i cm⁻¹ in a few modes, which is probably its own error.", "The zone's boundary is listed only where a wave doubles the cell. The softest mode there has 57% of its kinetic energy on Sc, 27% on Cr and 17% on O. Sc moves furthest.", "The displacements are unsettled and may be far off, and the sums at 50 to 200 K are less sure than the rest, since they rest on the longest waves, which the interpolation makes too soft.", "It's calculated as a metal, without LO–TO splitting, so if the real crystal has a gap, the top of each band of modes may be too low.", "The forces are those of its calculated ferromagnetic order at 0 K.", "The dispersion's lines are in the reciprocal axes of the conventional cell, and run from Γ up to the wave that doubles the primitive cell. A point with * is interpolated, which is least sure for the lowest branches, and can make a real mode imaginary. Here the interpolation may well make the lowest modes too soft.", "The remaining notes are on the crystal's structure and ground state.", "The magnetic order is undecided, since the lowest states are too close to rank with confidence.", "The gap depends on the order: in r²SCAN+U and on the same k-points, another state, with opposed spins and no net moment, has a gap of 0.40 eV.", "The crystal comes out as a metal with its U, which suits insulators: a U favours moments, and an order of charges or orbitals that would open a gap can be missed."]}, "run_times": {"this_property": ["r²SCAN+U single point, 44 runs (spin-polarised): from 19 s (12 atoms, 8×8×8 k-mesh) to 2.9 min (24 atoms, 256 k-points) on 16 vCPUs, summing to 79 min.", "phonopy, phonon spectrum and thermal properties from given force constants (12 atoms): 2 s on 4 vCPUs (AMD EPYC).", "phonopy, phonon density of states from given force constants (12 atoms): 2 s on 4 vCPUs (AMD EPYC).", "phonopy, phonon dispersion from given force constants (12 atoms): 2 s on 4 vCPUs (AMD EPYC).", "Together these used 21 vCPU-hours."]}}